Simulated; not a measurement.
{"formula": "AgCoRhF6", "space_group": "P312", "property": "band gap and magnetic moments under pressure", "method": {"name": "r²SCAN+U (U = 2.3 eV on Co), from cells of slightly less and more volume with the shape and atoms relaxed, at 0 K", "program": "dft", "known_error": "In our tests of r²SCAN on nine mostly stiff crystals without moments, the gap's dE/d ln V was on average 1.0 eV from the measured one and its dE/dP 7 meV per GPa, though a soft crystal's error per GPa can be many times that, and those tests say nothing of a magnet's slopes."}, "notes": ["The remaining notes are on the crystal's structure and ground state.", "In our tests on five chlorides and bromides, the gap in r²SCAN with a U was up to 1.5 eV too narrow. We have tested no fluoride, whose gap may be several eV too narrow.", "r²SCAN+U can choose the wrong magnetic order, or give one to a crystal that really has none."], "caution": "The crystal's structure or ground state is in some doubt; see the notes after the results.", "structure": {"cell": {"a": 5.348, "c": 5.122}, "sites": [["Ag", "1a", 0, 0, 0], ["Co", "1d", "1/3", "2/3", 0.5], ["Rh", "1f", "2/3", "1/3", 0.5], ["F", "6l", 0.3605, 0.0088, 0.7062]], "relaxed_in": "r²SCAN+U (U = 2.3 eV on Co)", "starting_structure": "a calculated one from the Alexandria database"}, "values": {"gap_slope_with_pressure_meV_per_GPa": -68.0, "gap_slope_with_log_volume_eV": 3.41, "least_direct_gap_slope_with_log_volume_eV": 3.79, "log_moment_slope_with_log_volume": 0.0, "hydrostatic_bulk_modulus_GPa": 50.1}, "ground_state": {"method": "r²SCAN+U", "program": "dft", "energy_above_hull_meV_per_atom": 24, "band_gap_eV": 2.12, "magnetic_order": "ferromagnetic", "kind_of_order_is_decided_in_this_method": false}, "notes_on_the_results": {"notes": ["With 2% less and more volume (steps of 0.02 in ln V), and the shape and atoms relaxed, in the same magnetic order, the pressure changes by +1.05 and −0.95 GPa, which is a bulk modulus of 50.1 GPa. Each 1% of volume changes a by 0.06% and c by 0.87%.", "The r²SCAN+U gap changes by −69 meV when squeezed and by +68 meV when stretched, so dE/d ln V is 3.41 eV and dE/dP is −68.0 meV per GPa.", "The least direct gap changes by −76 meV when squeezed and by +76 meV when stretched, so its dE/d ln V is 3.79 eV and its dE/dP is −75.6 meV per GPa.", "The integral of the spin density's size, which is 0.34 μB per atom, changes by 0.00% when squeezed and by −0.01% when stretched, so d ln m/d ln V is 0.00. The net moment doesn't change.", "The remaining notes are on the crystal's structure and ground state.", "The magnetic order is undecided, since the lowest states are too close to rank with confidence."]}, "run_times": {"this_property": ["r²SCAN+U relaxation in a fixed cell, 5 runs (9 atoms, 392 k-points, spin-polarised): from 11 s (1 step) to 19 s (4 steps) on 16 vCPUs (AMD EPYC), summing to 75 s.", "r²SCAN+U single point with band energies (9 atoms, 392 k-points, bands at 43 k-points, spin-polarised): 26 s on 4 vCPUs (AMD EPYC).", "r²SCAN+U single point with band energies, 2 runs (9 atoms, 392 k-points, bands at 43 k-points, spin-polarised): 12 to 15 s each on 16 vCPUs (AMD EPYC).", "Together these used 29 vCPU-minutes."]}}